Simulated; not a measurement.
{"stack_from_the_bottom_up": "Cu(111) | about 10 Å of melt-quenched Ta3SiN2 | Cu(111)", "subject": "The electrical resistance and the adhesion of a thin melt-quenched film between two conductors, as at the floor of a via in a chip's wiring.", "series": ["Conductors on both sides of about 10 Å of melt-quenched Ta3SiN2 (what changes is the conductor)", "Liners between two crystals of Cu(111) (what changes is the liner, which is one sheet, a film of about 1 nm, or a few such films)"], "method": {"structure": "Plane-wave PAW r²SCAN in our DFT code, at 0 K, with a smooth cutoff centred on 510 eV and no spin–orbit coupling. The slab has 194 atoms and 78 Å², with vacuum beyond it and a dipole correction. Its crystals share one plane lattice, at which each bulk was relaxed along the normal. Each lead's outer planes keep that bulk's spacing, and the upper ones move as one block. The rest was relaxed with 10 k-points in the plane and 0.2 eV of Gaussian smearing, without spin.", "search": "The film's atoms were placed at random and heated to 4750 K between frozen leads, at a chosen density, on the learned potential PET-MAD-XS. It was cooled at once or within up to 7 ps (with every mass set to 40 u), and then briefly warmed to 700 K with the leads and its thickness free. Of 45 such quenches, PET-MAD picked the lowest that kept both leads whole and were nowhere much ordered, or else the least ordered. r²SCAN relaxed 3, which can order one further, and its lowest is given. So they're small samples of a very fast quench, chosen against order, and neither the film's lowest form nor a deposited film.", "resistance": "Landauer transmission at zero bias between two semi-infinite perfect crystals, from plane-wave PAW DFT in our DFT code, in r²SCAN, PBEsol and LAK (the meta-GGA of Lebeda, Aschebrock and Kümmel), all on one structure. The junction's potential comes from a slab of 334 atoms, with about 15 Å or more of each crystal, k-points that span 38 Å or more, a Gaussian smearing of 0.1 eV and no search for lower electronic states. Each crystal's potential comes from a bulk run of its own. The plane waves fade out smoothly around 510 eV in r²SCAN, 480 eV in PBEsol and 570 eV in LAK. The conductance per area, G, is averaged over the electrons' energies at 300 K, with the atoms at rest, and is summed over 74 inequivalent k-points in r²SCAN, on a fixed mesh of 12×12. With G₁ and G₂ the perfect crystals' ballistic conductances, the specific resistance is 1/G − (1/G₁ + 1/G₂)/2, a formula that takes the arriving electrons' directions to be randomised. 1 fΩ m² is 10⁻¹⁵ Ω m².", "adhesion": "The stack is parted at the weakest rigid cut that was found, which may run through the film, along one of its faces or just inside a lead. The rigid work of separation leaves each half's atoms as they were. The potentials ranked 86 partings, and r²SCAN their best 3. The relaxed work is the same cut's, and is lowered by any energy that the quenched film frees by rearranging, so that cut or another may relax to much less. The whole film is also parted rigidly from each lead, which strips off any of its light atoms that have bonded to that lead, and can leave one with no neighbour. Each half keeps the stack's plane lattice, and for the relaxed work was shaken and relaxed by r²SCAN, with no search for reconstructions. The energies are single points with 22 k-points and 0.15 eV of smearing, extrapolated to none, each with a search for lower electronic states, which tries other magnetic orders in r²SCAN only. PBEsol and RPBE use r²SCAN's structures, scaled evenly to their own mean volume of the two leads."}, "checks_and_errors": {"resistance": "This method missed its lab check. On sharp joins of 27 pairs of elemental metals, the main method differed from the resistances measured in cold, mostly sputtered multilayers by a factor of 1.8 on average, with 16 too high, and several off by over threefold. A magnet counted by a quarter of the sum of its two spins' resistances. Without the 4 pairs that mix most in those samples the mean factor was 1.6. Where two pairs' measurements differ by over 75%, it ordered them rightly 83% of the time. Through a layer of h-BN it was many orders of magnitude under the one measurement, whose transferred sheet may not have been in clean contact. We found no usable measurement for a conducting liner, a residue or a compound's join. As a second code, SIESTA with TBtrans repeated 88 of our smaller junctions in PBEsol, on the same structures and by the same formula. Of those, 53 had a liner or residue, and 81 were drawn at random. It gave no result on 2 more. It hadn't finished 2 more. Our DFT code's whole resistance differed from SIESTA's by a median 1.9%, and by at most 17%.", "adhesion": "Works of adhesion missed our lab check, on 12 similar pairs, nearly all with Cu. Clean cells at 0 K differed from the measurements, most of which were made hot, by 99% of their size on average (10 too high).", "our_tests_of_these_stacks": "In 12 stacks without a quenched film, longer leads with refined k-points moved the resistance by under 4%, but by 9% through graphene, and in eight denser k-points moved the work by under 1%. The other samples show how much the arrangement matters. No wider repeat or slower quench was tried.", "limits": "Each sample is one small periodic patch, whose atoms are at rest. Semilocal functionals can make an oxide or a nitride conduct too well."}, "layers_in_r²SCAN": {"lower Cu": {"crystal": "fcc", "surface_cells": 14, "principal_strains_in_the_plane_percent": [0.0, 0.0], "strain_along_the_normal_percent": 0.0}, "Ta3SiN2": {"atoms": {"Ta": 27, "Si": 9, "N": 18}, "atoms_per_nm2": 69.7, "range_of_their_heights_A": 8.68}, "upper Cu": {"crystal": "fcc", "surface_cells": 14, "principal_strains_in_the_plane_percent": [0.0, 0.0], "strain_along_the_normal_percent": 0.0, "least_angle_between_its_closest_rows_and_those_of_the_crystal_below_deg": 0, "orientation": "the lower lead's, turned by 180° about the normal"}}, "resistance": {"by_method": {"r²SCAN": {"specific_resistance_fOhm_m2": 2.6, "conductance_per_fOhm_m2": 0.2858, "perfect_crystal's_ballistic_conductance_per_fOhm_m2": 1.12, "percent_of_channels_reflected": 74.4, "change_in_the_resistance_on_every_other_k_point_percent": 1.1}, "PBEsol": {"specific_resistance_fOhm_m2": 2.48, "conductance_per_fOhm_m2": 0.2962, "perfect_crystal's_ballistic_conductance_per_fOhm_m2": 1.11, "percent_of_channels_reflected": 73.4, "change_in_the_resistance_on_every_other_k_point_percent": 1.0}, "LAK": {"specific_resistance_fOhm_m2": 2.68, "conductance_per_fOhm_m2": 0.2794, "perfect_crystal's_ballistic_conductance_per_fOhm_m2": 1.12, "percent_of_channels_reflected": 75.0, "change_in_the_resistance_on_every_other_k_point_percent": 1.1}}, "range_across_methods_as_percent_of_their_mean": 7.9, "what_it_adds_to_a_via_of_10_by_10_nm_in_r²SCAN_ohm": 26.0}, "adhesion": {"the weakest cut": {"rigid_work_of_separation_J_m2": {"r²SCAN": 2.78, "PBEsol": 2.98, "RPBE": 2.13}, "relaxed_work_of_separation_J_m2": {"r²SCAN": 2.29, "PBEsol": 2.5, "RPBE": 1.66}, "where": "The cut parts the whole film cleanly from the lower lead.", "work_functions_of_the_relaxed_faces_in_r²SCAN_eV": {"lower half": 4.85, "upper half": 4.2}}, "lower Cu | Ta3SiN2": {"rigid_work_of_parting_the_whole_film_from_that_lead_J_m2": {"r²SCAN": 2.78, "PBEsol": 2.98, "RPBE": 2.13}}, "Ta3SiN2 | upper Cu": {"rigid_work_of_parting_the_whole_film_from_that_lead_J_m2": {"r²SCAN": 3.19, "PBEsol": 3.38, "RPBE": 2.54}}}, "other_samples": [{"r²SCAN_energy_over_the_given_form_J_m2": 0.154, "r²SCAN_specific_resistance_fOhm_m2": 2.77, "r²SCAN_rigid_work_of_separation_J_m2": 2.52, "r²SCAN_relaxed_work_of_separation_J_m2": 2.17, "notes": ["The film is disordered, apart from any layering.", "The cut parts the whole film cleanly from the lower lead.", "As the halves relaxed, none of the film's 54 atoms moved by over 0.5 Å, and the furthest went 0.3 Å."]}, {"upper_lead's_orientation": "turned by 180° about the normal from the given form's", "r²SCAN_energy_over_the_given_form_J_m2": 0.169, "r²SCAN_specific_resistance_fOhm_m2": 2.53, "r²SCAN_rigid_work_of_separation_J_m2": 2.96, "r²SCAN_relaxed_work_of_separation_J_m2": 2.73, "notes": ["The film is disordered, apart from any layering.", "The cut leaves the film whole, and tears 14 Cu from the lower lead (whose planes have 14).", "As the halves relaxed, 1 of the film's 54 atoms moved by over 0.5 Å, and the furthest went 0.6 Å."]}], "bonds_and_charges_in_r²SCAN": {"Ta3SiN2": {"its_atoms": {"N": {"atoms": 18, "mean_bader_charge_e": -1.71}, "Ta": {"atoms": 27, "mean_bader_charge_e": 1.42}, "Si": {"atoms": 9, "mean_bader_charge_e": -0.49}}, "their_neighbours": {"N-N": {"shortest_A": 2.5}, "N-Si": {"shortest_A": 1.77, "within_2.18_A": {"for_each_atom": 0.2, "mean_A": 1.81}}, "N-Cu": {"shortest_A": 2.05, "within_2.44_A": {"for_each_atom": 0.2, "mean_A": 2.13}}, "N-Ta": {"shortest_A": 1.99, "within_2.59_A": {"for_each_atom": 4.4, "mean_A": 2.14}}, "Si-N": {"shortest_A": 1.77, "within_2.18_A": {"for_each_atom": 0.3, "mean_A": 1.81}}, "Si-Si": {"shortest_A": 2.43, "within_2.66_A": {"for_each_atom": 0.7, "mean_A": 2.45}}, "Si-Cu": {"shortest_A": 2.19, "within_2.92_A": {"for_each_atom": 1.6, "mean_A": 2.44}}, "Si-Ta": {"shortest_A": 2.52, "within_3.07_A": {"for_each_atom": 5.2, "mean_A": 2.7}}, "Ta-N": {"shortest_A": 1.99, "within_2.59_A": {"for_each_atom": 2.9, "mean_A": 2.14}}, "Ta-Si": {"shortest_A": 2.52, "within_3.07_A": {"for_each_atom": 1.7, "mean_A": 2.7}}, "Ta-Cu": {"shortest_A": 2.47, "within_3.32_A": {"for_each_atom": 1.7, "mean_A": 2.9}}, "Ta-Ta": {"shortest_A": 2.78, "within_3.48_A": {"for_each_atom": 6.5, "mean_A": 3.08}}}, "the_leads'_atoms_that_it_touches_beyond_that_range": {"Cu": {"atoms": 28, "mean_bader_charge_e": -0.11}}}, "the leads' deeper relaxed planes": {"lower Cu": {"Cu": {"atoms": 28, "mean_bader_charge_e": 0.0}}, "upper Cu": {"Cu": {"atoms": 28, "mean_bader_charge_e": 0.0}}}, "net_bader_charge_e_per_nm2": {"lower Cu": -1.4, "Ta3SiN2": 4.1, "upper Cu": -2.6}}, "notes": ["The film is disordered, apart from any layering: in its most ordered slice of 16 heavy atoms, the strongest Bragg peak off the normal has 0.81 of a lattice's amplitude, against 0.69 for random places.", "Of its 18 N atoms, the lower lead bonds to 2 and the upper to none.", "As the halves relaxed, none of the film's 54 atoms moved by over 0.5 Å, and the furthest went 0.4 Å.", "r²SCAN found moments of up to 0.6 μB in the rigid upper half, counting the slab's far faces.", "RPBE found moments of up to 0.4 μB in the rigid upper half, counting the slab's far faces."], "structure": {"about": "The relaxed slab. Its first 28 atoms and its next 28 are perfect crystal, which the lower and the upper lead continue.", "cell_A": [[8.7588, 0.0, 0.0], [2.1897, 8.8496, 0.0], [0.0, 0.0, 42.0]], "atoms_A": [["Cu", 5.839, 5.057, 8.564], ["Cu", 5.839, 7.585, 8.564], ["Cu", 3.65, 1.264, 8.564], ["Cu", 3.65, 3.793, 8.564], ["Cu", 3.65, 6.321, 8.564], ["Cu", 1.46, 0.0, 8.564], ["Cu", 1.46, 2.528, 8.564], ["Cu", 1.46, 5.057, 8.564], ["Cu", 10.219, 7.585, 8.564], ["Cu", 8.029, 1.264, 8.564], ["Cu", 8.029, 3.793, 8.564], ["Cu", 8.029, 6.321, 8.564], ["Cu", 5.839, 0.0, 8.564], ["Cu", 5.839, 2.528, 8.564], ["Cu", 5.109, 6.321, 6.5], ["Cu", 2.92, 0.0, 6.5], ["Cu", 2.92, 2.528, 6.5], ["Cu", 2.92, 5.057, 6.5], ["Cu", 2.92, 7.585, 6.5], ["Cu", 0.73, 1.264, 6.5], ["Cu", 9.489, 3.793, 6.5], ["Cu", 9.489, 6.321, 6.5], ["Cu", 7.299, 0.0, 6.5], ["Cu", 7.299, 2.528, 6.5], ["Cu", 7.299, 5.057, 6.5], ["Cu", 7.299, 7.585, 6.5], ["Cu", 5.109, 1.264, 6.5], ["Cu", 5.109, 3.793, 6.5], ["Cu", 2.172, 8.637, 32.765], ["Cu", 2.172, 6.108, 32.765], ["Cu", 2.172, 3.58, 32.765], ["Cu", 2.172, 1.051, 32.765], ["Cu", 4.362, 7.372, 32.765], ["Cu", 4.362, 4.844, 32.765], ["Cu", 4.362, 2.315, 32.765], ["Cu", 6.552, 8.637, 32.765], ["Cu", 6.552, 6.108, 32.765], ["Cu", 6.552, 3.58, 32.765], ["Cu", 6.552, 1.051, 32.765], ["Cu", 8.741, 7.372, 32.765], ["Cu", 8.741, 4.844, 32.765], ["Cu", 8.741, 2.315, 32.765], ["Cu", 8.012, 1.051, 34.829], ["Cu", 10.201, 7.372, 34.829], ["Cu", 1.442, 4.844, 34.829], ["Cu", 1.442, 2.315, 34.829], ["Cu", 3.632, 8.637, 34.829], ["Cu", 3.632, 6.108, 34.829], ["Cu", 3.632, 3.58, 34.829], ["Cu", 3.632, 1.051, 34.829], ["Cu", 5.822, 7.372, 34.829], ["Cu", 5.822, 4.844, 34.829], ["Cu", 5.822, 2.315, 34.829], ["Cu", 8.012, 8.637, 34.829], ["Cu", 8.012, 6.108, 34.829], ["Cu", 8.012, 3.58, 34.829], ["Cu", 8.023, 1.348, 14.87], ["Cu", 8.102, 3.905, 15.012], ["Cu", 7.96, 6.337, 14.687], ["Cu", 7.956, 8.728, 14.548], ["Cu", 5.89, 2.667, 14.914], ["Cu", 5.831, 5.106, 14.613], ["Cu", 5.777, 7.509, 15.114], ["Cu", 3.741, 1.242, 14.975], ["Cu", 3.647, 3.854, 14.757], ["Cu", 3.688, 6.328, 14.408], ["Cu", 3.675, 8.826, 14.973], ["Cu", 1.446, 2.546, 14.804], ["Cu", 1.516, 5.194, 14.746], ["Cu", 10.237, 7.622, 14.821], ["Cu", 7.297, 2.555, 12.792], ["Cu", 7.326, 5.031, 12.664], ["Cu", 7.269, 7.559, 12.593], ["Cu", 5.087, 1.299, 12.711], ["Cu", 5.084, 3.783, 12.691], ["Cu", 5.151, 6.327, 12.553], ["Cu", 5.133, 8.83, 12.88], ["Cu", 2.908, 2.497, 12.732], ["Cu", 2.896, 5.011, 12.599], ["Cu", 2.901, 7.649, 12.62], ["Cu", 0.73, 1.258, 12.784], ["Cu", 9.475, 3.798, 12.778], ["Cu", 9.484, 6.362, 12.686], ["Cu", 7.313, 0.035, 12.673], ["Cu", 6.569, 3.784, 10.636], ["Cu", 6.596, 6.308, 10.573], ["Cu", 4.368, 0.022, 10.63], ["Cu", 4.36, 2.534, 10.625], ["Cu", 4.38, 5.052, 10.588], ["Cu", 4.391, 7.618, 10.619], ["Cu", 2.182, 1.255, 10.678], ["Cu", 2.169, 3.769, 10.621], ["Cu", 2.194, 6.333, 10.612], ["Cu", 8.755, 0.034, 10.604], ["Cu", 8.749, 2.533, 10.672], ["Cu", 8.78, 5.053, 10.635], ["Cu", 8.771, 7.607, 10.605], ["Cu", 6.559, 1.288, 10.647], ["Cu", 4.244, 4.826, 26.497], ["Cu", 4.32, 2.368, 26.718], ["Cu", 6.597, 8.656, 26.213], ["Cu", 6.492, 6.103, 26.506], ["Cu", 6.582, 3.577, 26.681], ["Cu", 6.666, 0.983, 26.785], ["Cu", 8.714, 7.339, 26.472], ["Cu", 8.679, 4.836, 26.435], ["Cu", 8.777, 2.272, 26.733], ["Cu", 2.242, 8.63, 26.535], ["Cu", 2.055, 6.104, 26.333], ["Cu", 2.077, 3.592, 26.573], ["Cu", 2.228, 1.079, 26.602], ["Cu", 4.35, 7.346, 26.444], ["Cu", 3.579, 6.13, 28.563], ["Cu", 3.599, 3.608, 28.675], ["Cu", 3.665, 1.024, 28.663], ["Cu", 5.799, 7.384, 28.549], ["Cu", 5.767, 4.856, 28.615], ["Cu", 5.829, 2.31, 28.736], ["Cu", 7.975, 8.593, 28.636], ["Cu", 7.97, 6.095, 28.59], ["Cu", 8.018, 3.586, 28.681], ["Cu", 8.046, 1.025, 28.756], ["Cu", 10.171, 7.37, 28.573], ["Cu", 1.407, 4.882, 28.576], ["Cu", 1.479, 2.314, 28.703], ["Cu", 3.644, 8.629, 28.627], ["Cu", 2.883, 7.381, 30.685], ["Cu", 2.885, 4.865, 30.69], ["Cu", 2.923, 2.316, 30.727], ["Cu", 5.09, 8.633, 30.7], ["Cu", 5.069, 6.124, 30.668], ["Cu", 5.083, 3.601, 30.724], ["Cu", 5.096, 1.039, 30.733], ["Cu", 7.259, 7.363, 30.685], ["Cu", 7.264, 4.854, 30.695], ["Cu", 7.29, 2.323, 30.745], ["Cu", 9.455, 8.621, 30.716], ["Cu", 9.454, 6.115, 30.679], ["Cu", 9.482, 3.6, 30.708], ["Cu", 0.733, 1.052, 30.734], ["N", 5.436, 1.28, 20.577], ["Ta", 3.67, 4.8, 22.036], ["N", 4.426, 7.083, 18.963], ["N", 4.582, 8.122, 22.202], ["Si", 0.952, 3.035, 19.531], ["Ta", 7.552, 4.3, 21.768], ["Ta", 5.617, 2.248, 22.416], ["Ta", 7.951, 8.282, 21.601], ["N", 9.364, 7.186, 22.984], ["N", 0.535, 0.443, 20.846], ["N", 9.242, 8.284, 20.092], ["N", 4.378, 4.866, 17.192], ["Ta", 3.71, 2.447, 20.136], ["Ta", 2.447, 7.764, 22.281], ["Ta", 3.578, 6.787, 16.837], ["N", 7.035, 6.443, 21.79], ["N", 2.005, 5.957, 17.994], ["N", 7.806, 4.695, 23.834], ["Ta", 4.535, 2.801, 17.399], ["Si", 4.585, 0.336, 23.846], ["Si", 3.478, 6.085, 24.433], ["Si", 5.372, 6.584, 22.576], ["N", 1.4, 3.173, 23.904], ["Si", 5.803, 2.092, 25.002], ["N", 2.82, 2.626, 16.324], ["N", 7.324, 6.912, 18.174], ["Ta", 7.597, 1.546, 20.307], ["N", 2.474, 6.154, 20.717], ["Ta", 1.915, 1.139, 17.417], ["N", 0.282, 0.789, 23.475], ["N", 3.472, 2.72, 22.173], ["Si", 6.146, 0.889, 16.457], ["Ta", 3.722, 5.129, 19.195], ["Ta", 7.531, 6.764, 24.028], ["Ta", 9.035, 6.705, 17.074], ["Ta", 3.296, 2.611, 24.228], ["Ta", 7.218, 0.033, 24.304], ["Ta", 1.581, 4.07, 17.208], ["Ta", 4.182, 8.804, 24.218], ["N", 8.39, 4.569, 17.047], ["Si", 6.181, 3.839, 19.533], ["Ta", 8.214, 2.694, 24.235], ["Ta", 1.341, 2.183, 21.987], ["Ta", 5.5, 0.051, 18.786], ["Ta", 6.256, 6.398, 19.854], ["Ta", 7.799, 2.55, 17.673], ["Ta", 6.465, 5.218, 17.191], ["N", 3.612, 0.957, 18.559], ["Si", 9.93, 4.933, 21.094], ["Ta", 9.895, 5.147, 23.763], ["Ta", 2.278, 7.802, 19.214], ["Ta", 4.697, 8.78, 20.16], ["Ta", 5.763, 4.575, 24.31], ["Si", 8.434, 0.051, 16.835]]}, "run_times": ["r²SCAN relaxation of a bulk crystal, in our DFT code (1 atoms): 4 s on 8 vCPUs (AMD EPYC).", "r²SCAN relaxation of the bulk crystals on their common plane lattice, in our DFT code (1 atoms): 8 s on 8 vCPUs (AMD EPYC).", "melting and quenching of the film with the learned potentials PET-MAD-XS and PET-MAD (194 atoms): 1,861 s on 16 vCPUs (AMD EPYC).", "r²SCAN relaxation of the stack, in our DFT code, 3 runs (194 atoms): 74 to 191 s each on one H200.", "r²SCAN single point, in our DFT code, 29 runs (42 to 194 atoms): 27 to 205 s each on one H200.", "search for the weakest rigid cut with the learned potentials PET-MAD-XS and PET-MAD, 3 runs (194 atoms): 179 to 210 s each on 16 vCPUs (AMD EPYC).", "r²SCAN relaxation of one of the parted halves, in our DFT code, 6 runs (56 to 138 atoms): 12 to 41 s each on one H200.", "PBEsol relaxation of a bulk crystal, in our DFT code (1 atoms): 6 s on 8 vCPUs (AMD EPYC).", "PBEsol single point, in our DFT code, 7 runs (70 to 194 atoms): 21 to 75 s each on one H200.", "RPBE relaxation of a bulk crystal, in our DFT code (1 atoms): 6 s on 8 vCPUs (AMD EPYC).", "RPBE single point, in our DFT code, 7 runs (70 to 194 atoms): 22 to 90 s each on one H200.", "r²SCAN transmission in our DFT code, 3 runs (334 atoms): 178 to 186 s each on one H200.", "PBEsol transmission in our DFT code (334 atoms): 157 s on one H200.", "LAK transmission in our DFT code (334 atoms): 216 s on one H200."]}